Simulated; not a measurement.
{"formula": "CeAg2ZnF8", "space_group": "P-1", "property": "spin–orbit splittings at the band edges", "method": {"name": "r²SCAN with spin–orbit coupling", "program": "dft", "known_error": "In our tests on 11 semiconductors with no atom heavier than tellurium, r²SCAN's split-off energies were typically 5% under the measured ones (in Carrier and Wei, arXiv:cond-mat/0403409), while its gaps are usually too narrow, and its spin splittings have had only one test against measurement (Sakano et al., arXiv:1205.3005)."}, "notes": ["The bands, and so the gap, were made self-consistent with spin–orbit coupling, with no atom moved.", "The crystal has an inversion, which with time reversal keeps every level twofold, so no band's spins are split.", "Coordinates of k are in the reciprocal axes of the conventional cell.", "The remaining notes are on the crystal's structure and ground state.", "r²SCAN puts Cu's and Ag's filled d levels too high, so such a compound's gap is typically 1 to 2 eV too narrow, and can close."], "values": {"r²SCAN_gap_without_the_coupling_eV": 0.62, "r²SCAN_gap_with_the_coupling_eV": 0.49, "valence_top_at": "zone-boundary point k = (0.5, 0, 0)", "conduction_bottom_at": "zone-boundary point k = (0.5, 0.5, 0)", "valence_spin_splitting_meV": 0, "valence_spin_splitting_coefficient_α_eV_Å": 0, "conduction_spin_splitting_meV": 0, "conduction_spin_splitting_coefficient_α_eV_Å": 0}, "structure": {"cell": {"a": 3.831, "b": 5.589, "c": 8.043, "alpha": 85.75, "beta": 89.2, "gamma": 88.43}, "sites": [["Ag", "2i", 0.4894, 0.4632, 0.2868], ["Ce", "1a", 0, 0, 0], ["Zn", "1b", 0, 0, 0.5], ["F", "2i", 0.0043, 0.1396, 0.2672], ["F", "2i", 0.0125, 0.3145, 0.824], ["F", "2i", 0.4056, 0.7886, 0.4619], ["F", "2i", 0.4979, 0.2125, 0.0461]], "relaxed_in": "r²SCAN", "starting_structure": "a calculated one from the Alexandria database"}, "ground_state": {"method": "r²SCAN", "program": "dft", "energy_above_hull_meV_per_atom": 70, "magnetic_order": "none"}, "notes_on_the_results": {"notes": ["Without the coupling, neither edge is a threefold level that lies clear of the other bands, so no split-off energy is given."]}, "run_times": {"this_property": ["r²SCAN+SOC single point with band energies (12 atoms, 96 k-points, with a search for the band edges over many further k-points): 18 s on 16 vCPUs (Intel Xeon)."]}}